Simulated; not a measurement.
{"formula": "Pd5Ag2Au4", "space_group": "P-1", "property": "Mössbauer parameters", "of": {"nucleus": "197Au"}, "method": {"name": "r²SCAN", "program": "dft", "known_error": "Those of linear gold(I) were 11 to 38% too small, and those of square-planar gold(III) up to 1.9 mm/s off, most of all where the measured one is near zero."}, "notes": ["Spin–orbit coupling is left out, which can move the gradients at and beside Au. In our tests it moved some heavy elements' by next to nothing, and Bi's in Bi₂Se₃ by over half.", "Where the asymmetry is near 1, the signs and Vzz's axis say little."], "caution": "Some of these results are doubtful; see the notes after them.", "structure": {"cell": {"a": 4.914, "b": 4.942, "c": 7.5, "alpha": 89.78, "beta": 83.9, "gamma": 80.2}, "sites": [["Pd", "1a", 0, 0, 0], ["Pd", "2i", 0.2712, 0.4516, 0.9101], ["Pd", "2i", 0.3639, 0.2728, 0.5467], ["Ag", "2i", 0.0922, 0.8148, 0.6357], ["Au", "2i", 0.1831, 0.6356, 0.2702], ["Au", "2i", 0.4598, 0.0909, 0.1823]], "relaxed_in": "r²SCAN", "starting_structure": "a calculated one from the Alexandria database"}, "values": {"sites": {"Au1": {"isomer_shift_mm_per_s": null, "quadrupole_splitting_mm_per_s": 0.33, "Vzz_1e21_V_per_m2": 2.78, "asymmetry": 0.92, "Vzz_axis": "at 53° to its shortest bond (to Pd)"}, "Au2": {"isomer_shift_mm_per_s": null, "quadrupole_splitting_mm_per_s": 0.23, "Vzz_1e21_V_per_m2": 1.93, "asymmetry": 0.98}}}, "ground_state": {"method": "r²SCAN", "program": "dft", "energy_above_hull_meV_per_atom": 0, "magnetic_order": "none"}, "notes_on_the_results": {"notes": ["The parameters are for atoms at rest. Velocities are for the γ ray of 77.3 keV. The splitting has the sign of eQVzz, for the ground level's tabulated quadrupole moment Q of +547 mb (Stone, IAEA, INDC(NDS)-0833, 2021). A site's number counts its element's sites in the structure's order.", "At Au1 the isomer shift comes out as +0.70 mm/s.", "At Au1, a coarser mesh of k-points changes the quadrupole splitting by 0.02 mm/s.", "At Au2 the isomer shift comes out as +0.49 mm/s.", "At Au2, a coarser mesh of k-points changes the quadrupole splitting by 0.02 mm/s.", "At Au2 the asymmetry is so near 1 that the quadrupole splitting and Vzz have no sign.", "By Löwdin's projections in the DFT code, Au1's d orbitals hold 9.75 electrons, and dxy + dx²−y² − (dxz + dyz)/2 − dz² is 0.00, with z along the axis of Vzz; Au2's d orbitals hold 9.75 electrons, and dxy + dx²−y² − (dxz + dyz)/2 − dz² is −0.01, with z along the axis of Vzz. These counts move charge from anions to cations, so they compare only between sites with like neighbours, and to about 0.03 electron. A positive imbalance makes Vzz more positive, but uneven p orbitals, which aren't counted, often outweigh it.", "The isomer shift is against a source in Pt, from the density at the nucleus by a straight line that is fitted to the measured shifts of 12 sites. It misses those by nearly a fifth of their range, so the shift isn't given as a value."]}, "run_times": {"this_property": ["r²SCAN single point with electric field gradients (11 atoms, 1,080 k-points): 41 s on 16 vCPUs (Intel Xeon).", "r²SCAN single point with electric field gradients on a coarser k-mesh as a check (11 atoms, 540 k-points): 21 s on 16 vCPUs (Intel Xeon).", "r²SCAN single point (11 atoms, 540 k-points): 37 s on 16 vCPUs (AMD EPYC).", "Together these used 26 vCPU-minutes."]}}